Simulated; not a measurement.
{"formula": "MnPd2", "space_group": "C2/m", "property": "relaxed structure and formation energy", "method": {"name": "r²SCAN", "program": "dft", "known_error": "On magnetic metals in our tests, it missed measured formation enthalpies by 0.08 eV per atom and volumes by 2% on average. Its competing phases and elements may have used any of our builds. Put on one zero, their energies agreed within 0.13 meV per atom in nine of ten, but about one magnetic run in fifty ended in another state."}, "notes": ["A learned potential took the relaxation's first steps, and DFT finished it. No distortion of lower symmetry was looked for, except any that an order of spins or orbitals brings, so the crystal may be unstable against one.", "The hull is built from a list of measured and predicted phases of these elements, in the same method. Most of those were relaxed by a learned potential and then loosely by DFT, which in a few left the potential's cell as it was.", "In our tests the cohesive energies of 22 transition metals missed by 0.4 eV per atom on average, and a compound carries its elements' errors in proportion.", "The states at the Fermi level are averaged over about 0.1 eV.", "A label such as Pd1 counts that element's sites, in the structure's order.", "r²SCAN can give a metal moments that are too large, or that the real one lacks, and can choose the wrong order.", "r²SCAN's large moments on Mn made several metals' volumes over 5% too large in our tests."], "structure": {"cell": {"a": 8.496, "b": 3.973, "c": 5.473, "beta": 104.85}, "sites": [["Mn", "4i", 0.34, 0, 0.1808], ["Pd", "2a", 0, 0, 0], ["Pd", "2c", 0, 0, 0.5], ["Pd", "4i", 0.3304, 0, 0.6786]], "relaxed_in": "r²SCAN", "before_relaxation": {"source": "a calculated one from the Alexandria database", "space_group": "C2/m", "cell": {"a": 8.522, "b": 4.005, "c": 5.512, "beta": 103.74}, "sites": [["Mn", "4i", 0.3434, 0, 0.1863], ["Pd", "2a", 0, 0, 0], ["Pd", "2c", 0, 0, 0.5], ["Pd", "4i", 0.328, 0, 0.6833]]}}, "values": {"formation_energy_eV_per_atom": -0.434, "energy_above_hull_meV_per_atom": 20, "cohesive_energy_eV_per_atom": 4.24, "band_gap_eV": 0.0, "states_at_fermi_level_per_eV_per_atom": 0.35, "unenhanced_sommerfeld_coefficient_mJ_per_K2_per_mol_of_atoms": 0.81, "density_g_per_cm3": 9.96, "volume_Å3_per_atom": 14.88, "magnetic_order": "antiferromagnetic", "kind_of_order_is_decided_in_this_method": true, "net_moment_μB_per_formula_unit": 0.0, "dimensions_of_bonding": 3, "is_polar": false, "nearest_neighbours_Å": {"Mn–Pd": 2.68, "Pd–Pd": 2.73}, "neighbours": {"Mn": "10 Pd at 2.68 to 2.80 Å and 2 Mn at 2.94 Å [cuboctahedron]", "Pd1": "6 Mn (4 at 2.73 and 2 at 2.80 Å) and 6 Pd (2 at 2.74 and 4 at 2.80 Å) [cuboctahedron]", "Pd2": "8 Pd (2 at 2.73, 2 at 2.74 and 4 at 2.77 Å) and 4 Mn at 2.76 Å [cuboctahedron]", "Pd3": "5 Mn at 2.68 to 2.75 Å and 7 Pd at 2.73 to 2.87 Å [cuboctahedron]"}, "lowest_mixture_of_other_formulas": [{"formula": "Mn3Pd5", "space_group": "Cmmm", "share_of_atoms": 0.667, "formation_energy_eV_per_atom": -0.479, "structure_is_from": "the Materials Project"}, {"formula": "MnPd3", "space_group": "I4/mmm", "share_of_atoms": 0.333, "formation_energy_eV_per_atom": -0.364, "structure_is_from": "the Materials Project"}], "energy_above_that_mixture_meV_per_atom": 7}, "notes_on_the_results": {"notes": ["The formation energy is relative to antiferromagnetic δ-Mn (lower in r²SCAN than its usual form) and fcc Pd (ferromagnetic in r²SCAN, unlike the real metal; the moments lower that metal by about 10 meV per Pd atom).", "The crystal lies 20 meV per atom above another structure of this formula, one from the Materials Project in space group Pnma. That structure has a formation energy of −0.454 eV per atom and 14.8 Å³ per atom, and is listed with 12 atoms in its primitive cell. On its own mesh of k-points, that structure's gap is zero in r²SCAN. The Materials Project or the COD lists a sample in that space group."]}, "run_times": {"relaxation_and_ground_state": ["The learned potential PET-OMat, first guess at the structure, which DFT may not use (6 atoms): 6 s on 4 vCPUs (AMD EPYC).", "r²SCAN single point, 4 runs (6 atoms, spin-polarised): from 12 s (120 k-points) to 29 s (450 k-points, light settings) on 4 vCPUs (AMD EPYC), summing to 84 s.", "r²SCAN single point, 12 runs (spin-polarised): from 9 s (12 atoms, 200 k-points, light settings) to 27 s (12 atoms, 525 k-points) on 16 vCPUs (AMD EPYC), summing to 2.9 min.", "r²SCAN relaxation, 2 runs (spin-polarised): 10 s (6 atoms, 480 k-points, 5 steps) and 28 s (12 atoms, 216 k-points, 6 steps) on 16 vCPUs (AMD EPYC).", "r²SCAN single point with band energies (12 atoms, 525 k-points, bands at 314 k-points, spin-polarised): 50 s on 16 vCPUs (AMD EPYC).", "Together these used 75 vCPU-minutes."]}}